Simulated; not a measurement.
{"formula": "ZrCu4Ge2", "space_group": "P4_2/mnm", "property": "relaxed structure and formation energy", "method": {"name": "r²SCAN", "program": "dft", "known_error": "On alloys and other crystals with few anions or none in our tests, it missed measured formation enthalpies by 0.05 eV per atom and volumes by 1.5% on average. Its competing phases and elements may have used any of our builds. Put on one zero, their energies agreed within 0.13 meV per atom in nine of ten, but about one magnetic run in fifty ended in another state."}, "notes": ["A learned potential took the relaxation's first steps, and DFT finished it. No distortion of lower symmetry was looked for, except any that an order of spins or orbitals brings, so the crystal may be unstable against one.", "The hull is built from a list of measured and predicted phases of these elements, in the same method. Most of those were relaxed by a learned potential and then loosely by DFT, which in a few left the potential's cell as it was.", "In our tests the cohesive energies of 22 transition metals missed by 0.4 eV per atom on average, and a compound carries its elements' errors in proportion.", "The states at the Fermi level are averaged over about 0.1 eV.", "The formation energy is relative to ω-Zr (lower in r²SCAN than its usual form), fcc Cu and diamond Ge.", "Our list of phases has no other structure of this formula, so none was compared."], "structure": {"cell": {"a": 7.137, "c": 3.892}, "sites": [["Zr", "2a", 0, 0, 0], ["Cu", "8i", 0.1499, 0.5961, 0], ["Ge", "4f", 0.2882, 0.2882, 0]], "relaxed_in": "r²SCAN", "before_relaxation": {"source": "a guess, made by putting other elements into another crystal's structure, and relaxing or resizing it with learned potentials", "space_group": "P4_2/mnm", "cell": {"a": 7.166, "c": 3.859}, "sites": [["Zr", "2a", 0, 0, 0], ["Cu", "8i", 0.151, 0.5964, 0], ["Ge", "4f", 0.2902, 0.2902, 0]]}}, "values": {"formation_energy_eV_per_atom": -0.28, "energy_above_hull_meV_per_atom": 10, "cohesive_energy_eV_per_atom": 4.43, "band_gap_eV": 0.0, "states_at_fermi_level_per_eV_per_atom": 0.35, "unenhanced_sommerfeld_coefficient_mJ_per_K2_per_mol_of_atoms": 0.82, "density_g_per_cm3": 8.22, "volume_Å3_per_atom": 14.16, "magnetic_order": "none", "dimensions_of_bonding": 3, "is_polar": false, "nearest_neighbours_Å": {"Cu–Ge": 2.41, "Zr–Ge": 2.89}, "neighbours": {"Zr": "6 Ge (4 at 2.89 and 2 at 2.91 Å) and 12 Cu (4 at 3.07 and 8 at 3.24 Å)", "Cu": "3 Ge (1 at 2.41 and 2 at 2.42 Å), 6 Cu (1 at 2.54, 1 at 2.56 and 4 at 2.65 Å) and 3 Zr (1 at 3.07 and 2 at 3.24 Å) [1 more Ge at 3.23 Å]", "Ge": "6 Cu (2 at 2.41 and 4 at 2.42 Å) and 3 Zr (2 at 2.89 and 1 at 2.91 Å)"}, "shortest_distances_of_other_pairs_Å": {"Zr–Zr": 3.89, "Ge–Ge": 3.89}, "lowest_mixture_of_other_formulas": [{"formula": "ZrCuGe2", "space_group": "P4/nmm", "share_of_atoms": 0.571, "formation_energy_eV_per_atom": -0.508, "structure_is_from": "the Materials Project"}, {"formula": "Cu", "share_of_atoms": 0.429}], "energy_above_that_mixture_meV_per_atom": 10}, "notes_on_the_results": {"notes": ["The relaxed crystal is itself among the listed phases, one built by analogy with a form of ZrCu₄Si₂.", "No lower state came from starting with parallel or opposed spins."]}, "run_times": {"relaxation_and_ground_state": ["The learned potential PET-MAD, first guess at the structure, which DFT may not use (14 atoms): 9 s on 4 vCPUs (AMD EPYC).", "r²SCAN single point, 8 runs (14 atoms): from 10 s (160 k-points, light settings) to 28 s (160 k-points, spin-polarised, light settings) on 4 vCPUs, summing to 2.6 min.", "r²SCAN single point, 4 runs (28 atoms, spin-polarised, light settings): from 21 s to 51 s (both of those: 96 k-points) on 16 vCPUs, summing to 2.1 min.", "r²SCAN relaxation, 2 runs (14 atoms, 4 steps): 8 s (180 k-points) and 15 s (448 k-points) on 16 vCPUs (AMD EPYC).", "r²SCAN single point with band energies (14 atoms, 216 k-points, bands at 138 k-points): 12 s on 16 vCPUs (AMD EPYC).", "Together these used 54 vCPU-minutes."]}}